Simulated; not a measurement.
{"formula": "Ba2LuCu3O6", "space_group": "P4/mmm", "property": "relaxed structure and formation energy", "method": {"name": "r²SCAN", "program": "dft", "known_error": "On oxides and halides in our tests, it missed measured formation enthalpies by 0.07 eV per atom and volumes by 1% on average. Its competing phases and elements may have used one too. Put on one zero, their energies agreed within 0.13 meV per atom in nine of ten, but about one magnetic run in fifty ended in another state."}, "notes": ["A learned potential took the relaxation's first steps, and DFT finished it. No distortion of lower symmetry was looked for, except any that an order of spins or orbitals brings, so the crystal may be unstable against one.", "The hull is built from a list of measured and predicted phases of these elements, in the same method. Most of those were relaxed by a learned potential and then loosely by DFT, which in a few left the potential's cell as it was.", "In our tests the cohesive energies of 22 transition metals missed by 0.4 eV per atom on average, and a compound carries its elements' errors in proportion.", "A label such as Cu1 counts that element's sites, in the structure's order.", "Our list of phases has no other structure of this formula, so none was compared.", "r²SCAN binds monovalent Cu in oxides too weakly against divalent Cu and the metal, by about 0.1 eV for each Cu atom in our test against measurement. So it makes Cu₂O unstable against CuO and Cu, though the real one is stable.", "Its gap is called direct or indirect in the zone of the magnetic cell, which is twice as large as the crystal's primitive cell and folds its bands.", "r²SCAN can choose the wrong magnetic order, or give one to a crystal that really has none."], "caution": "Some of these results are doubtful; see the notes after them.", "structure": {"cell": {"a": 3.827, "c": 11.887}, "sites": [["Ba", "2g", 0, 0, 0.3048], ["Lu", "1a", 0, 0, 0], ["Cu", "1d", 0.5, 0.5, 0.5], ["Cu", "2h", 0.5, 0.5, 0.1315], ["O", "2h", 0.5, 0.5, 0.3488], ["O", "4i", 0, 0.5, 0.1172]], "relaxed_in": "r²SCAN", "before_relaxation": {"source": "a measured one from the Crystallography Open Database", "space_group": "P4/mmm", "cell": {"a": 3.84, "c": 11.841}, "sites": [["Ba", "2g", 0, 0, 0.3043], ["Lu", "1a", 0, 0, 0], ["Cu", "1d", 0.5, 0.5, 0.5], ["Cu", "2h", 0.5, 0.5, 0.1364], ["O", "2h", 0.5, 0.5, 0.3479], ["O", "4i", 0, 0.5, 0.1184]]}}, "values": {"formation_energy_eV_per_atom": -2.112, "energy_above_hull_meV_per_atom": 1, "cohesive_energy_eV_per_atom": 5.21, "band_gap_eV": 0.22, "gap_is_direct": false, "least_direct_gap_eV": 0.68, "density_g_per_cm3": 7.02, "volume_Å3_per_atom": 14.51, "magnetic_order": "antiferromagnetic", "kind_of_order_is_decided_in_this_method": true, "net_moment_μB_per_formula_unit": 0.0, "dimensions_of_bonding": 3, "is_polar": false, "nearest_neighbours_Å": {"Cu–O": 1.8, "Lu–O": 2.37, "Ba–O": 2.76}, "neighbours": {"Ba": "8 O (4 at 2.76 and 4 at 2.94 Å)", "Lu": "8 O at 2.37 Å [LuO₈ cube]", "Cu1": "2 O at 1.80 Å (180° apart)", "Cu2": "5 O (4 at 1.92 and 1 at 2.58 Å) [CuO₄ square]", "O1": "2 Cu at 1.80 and 2.58 Å and 4 Ba at 2.76 Å", "O2": "2 Cu at 1.92 Å (170° apart), 2 Lu at 2.37 Å and 2 Ba at 2.94 Å"}, "shortest_distances_of_other_pairs_Å": {"Lu–Cu": 3.13, "Cu–Cu": 3.13, "Ba–Cu": 3.4, "Ba–Lu": 3.62, "Ba–Ba": 3.83, "Lu–Lu": 3.83}, "lowest_mixture_of_other_formulas": [{"formula": "Ba4LuCu3O9", "space_group": "Pm-3n", "share_of_atoms": 0.472, "formation_energy_eV_per_atom": -2.279, "structure_is_by_analogy": true}, {"formula": "BaCu2O2", "space_group": "I4_1/amd", "share_of_atoms": 0.278, "formation_energy_eV_per_atom": -1.495, "structure_is_from": "the Materials Project"}, {"formula": "Lu2O3", "space_group": "Ia-3", "share_of_atoms": 0.139, "formation_energy_eV_per_atom": -3.86, "structure_is_from": "the Materials Project"}, {"formula": "CuO", "space_group": "C2/c", "share_of_atoms": 0.111, "formation_energy_eV_per_atom": -0.771, "structure_is_from": "the Materials Project"}], "energy_above_that_mixture_meV_per_atom": 1}, "measured": ["Measured at an unlisted temperature: a = 3.840 Å and c = 11.841 Å (Zhurnal Strukturnoi Khimii 43, 564, 2002; COD 1534028). The relaxed volume is 0.3% smaller. In the measured cell, the relaxed fractional coordinates put every atom within 0.06 Å of its measured place.", "Measured: volume 14.55 Å³/atom (diffraction)."], "notes_on_the_results": {"notes": ["The formation energy is relative to bcc Ba, hcp Lu (ferromagnetic in r²SCAN, unlike the real metal; the moments lower it by about 25 meV per atom), fcc Cu and O₂ molecules.", "The relaxed crystal is itself among the listed phases, one from the Materials Project, and the Materials Project or the COD lists a sample in its space group.", "Without a U, the gap in r²SCAN of a compound with moments on an open d shell can be several times too narrow."]}, "run_times": {"relaxation_and_ground_state": ["r²SCAN single point, 15 runs: from 13 s (12 atoms, 144 k-points, light settings) to 52 s (24 atoms, 72 k-points, spin-polarised, light settings) on 4 vCPUs (AMD EPYC), summing to 6.4 min.", "r²SCAN single point, 5 runs (spin-polarised): from 16 s to 25 s (both of those: 12 atoms, 486 k-points) on 16 vCPUs (AMD EPYC), summing to 98 s.", "r²SCAN relaxation, 4 runs (spin-polarised): from 17 s (12 atoms, 200 k-points, 6 steps) to 29 s (24 atoms, 100 k-points, 6 steps) on 16 vCPUs (AMD EPYC), summing to 82 s.", "r²SCAN single point with band energies, 2 runs (24 atoms, 100 k-points, spin-polarised): 20 s (bands at 6 k-points) and 42 s (bands at 59 k-points) on 16 vCPUs (AMD EPYC).", "Together these used 90 vCPU-minutes."]}}